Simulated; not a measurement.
{"formula": "C8H15N5O8", "space_group": "P-1", "property": "effective masses", "method": {"name": "r²SCAN+rVV10 without spin–orbit coupling or phonons, as the bare bands' conductivity masses, averaged over each edge's carriers at 300 K", "program": "The DFT code and BoltzTraP2 26.3.1"}, "notes": ["A carrier's mass is the harmonic mean over directions.", "The distance to the next band is the least at one k-point, among the states within 0.1 eV of the edge.", "A density-of-states mass gives the effective density of states at 300 K, and can lie under the conductivity mass where a band isn't parabolic.", "Values are capped at 50 mₑ. A heavier mass is only rough, and the interpolation's noise can make it far too light.", "Coordinates of k are in the reciprocal axes of the conventional cell.", "The remaining notes are on the crystal's structure and ground state.", "In a crystal of molecules, the gap in r²SCAN+rVV10 was typically 35 to 45% narrower than by G₀W₀ in our tests."], "structure": {"cell": {"a": 5.063, "b": 10.043, "c": 12.134, "alpha": 98.04, "beta": 97.2, "gamma": 100.46}, "sites": [["C", "2i", 0.0741, 0.0871, 0.2354], ["C", "2i", 0.0949, 0.7217, 0.1157], ["C", "2i", 0.0989, 0.4148, 0.2741], ["C", "2i", 0.0942, 0.8149, 0.4293], ["C", "2i", 0.2024, 0.7919, 0.2378], ["C", "2i", 0.3134, 0.1421, 0.1764], ["C", "2i", 0.3658, 0.8165, 0.4983], ["C", "2i", 0.3685, 0.4928, 0.2459], ["H", "2i", 0.0691, 0.2358, 0.5314], ["H", "2i", 0.1188, 0.3274, 0.7139], ["H", "2i", 0.0747, 0.9217, 0.4298], ["H", "2i", 0.1264, 0.018, 0.9175], ["H", "2i", 0.1802, 0.7259, 0.9577], ["H", "2i", 0.2352, 0.6364, 0.5622], ["H", "2i", 0.2464, 0.4292, 0.0756], ["H", "2i", 0.2967, 0.0401, 0.801], ["H", "2i", 0.3209, 0.731, 0.7829], ["H", "2i", 0.403, 0.6121, 0.451], ["H", "2i", 0.4067, 0.8426, 0.0626], ["H", "2i", 0.3839, 0.8836, 0.5787], ["H", "2i", 0.4273, 0.4682, 0.8817], ["H", "2i", 0.4291, 0.3105, 0.422], ["H", "2i", 0.4669, 0.146, 0.5448], ["O", "2i", 0.0687, 0.656, 0.8092], ["O", "2i", 0.073, 0.4266, 0.375], ["O", "2i", 0.0832, 0.121, 0.3373], ["O", "2i", 0.1145, 0.3684, 0.9084], ["O", "2i", 0.3132, 0.11, 0.0755], ["O", "2i", 0.4077, 0.8847, 0.2606], ["O", "2i", 0.454, 0.4391, 0.6766], ["O", "2i", 0.4933, 0.7761, 0.7517], ["N", "2i", 0.0538, 0.7462, 0.3127], ["N", "2i", 0.1307, 0.9985, 0.8336], ["N", "2i", 0.2415, 0.7664, 0.0406], ["N", "2i", 0.394, 0.6785, 0.5233], ["N", "2i", 0.3959, 0.4818, 0.1383]], "relaxed_in": "r²SCAN+rVV10", "starting_structure": "a measured one from the Crystallography Open Database"}, "values": {"electron_mass_mₑ": 6.6, "electron_masses_by_direction_mₑ": {"at 12° from the normal to the bc plane": 3.2, "at 13° from b": 8.7, "at 11° from the normal to the ab plane": 34}, "electron_density_of_states_mass_mₑ": 5.8, "effective_density_of_conduction_states_at_300_K_per_cm3": 3.5e+20, "conduction_bottom_at": "zone-boundary point k = (0.5, 0, 0)", "distance_to_the_next_conduction_band_eV": 0.07, "hole_mass_mₑ": 34, "hole_masses_by_direction_mₑ": {"at 7° from a": 16, "at 6° from the normal to the ab plane": 49, "at 7° from b": "over 50"}, "hole_density_of_states_mass_mₑ": 14, "effective_density_of_valence_states_at_300_K_per_cm3": 1.3e+21, "valence_top_at": "zone-boundary point k = (−0.5, 0.5, 0.5)", "distance_to_the_next_valence_band_eV": 0.0}, "ground_state": {"method": "r²SCAN+rVV10", "program": "dft", "energy_above_hull_meV_per_atom": 106, "magnetic_order": "none"}, "notes_on_the_results": {"notes": ["Holes, whose edge lies at the zone-boundary point k = (−0.5, 0.5, 0.5): 16.1 mₑ at 7° from a, 48.6 at 6° from the normal to the ab plane and 220 at 7° from b, with a harmonic mean of 34.4. Their density-of-states mass, with all bands and valleys, is 13.8 mₑ. At the edge's own wavevector, the next band lies 0.04 eV lower. Among the states within 0.1 eV of the edge, that vertical distance falls to zero."], "on_the_method": {"known_error": "We have no test on crystals of molecules or on bands as narrow as its electrons' and holes', whose masses depend strongly on the functional, and whose real carriers often hop as small polarons."}}, "run_times": {"this_property": ["r²SCAN+rVV10 single point with band energies, 6 runs (72 atoms, 20 k-points): from 9 s (bands at 1 k-point) to 68 s (bands at 320 k-points) on 16 vCPUs, summing to 3.6 min.", "BoltzTraP2, band interpolation and Boltzmann transport (72 atoms, 11 bands, 265 irreducible k-points): 7 s on 4 vCPUs (AMD EPYC).", "Together these used 59 vCPU-minutes."]}}